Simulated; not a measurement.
{"formula": "TaPt2Cu2", "space_group": "C2/m", "property": "orbital make-up of the electronic states", "method": {"name": "r²SCAN, with Löwdin's projections of the states", "program": "our DFT code", "known_error": "In our tests on 61 crystals, our DFT code and VASP agreed within 0.05 eV on a centre and 1 point on a share nine times in ten, but another choice of orbitals often changes a share by 10 to 60% of itself, and typically moves a centre by 0.1 eV, or by 0.3 for an early metal's d and 0.7 for a metal's p."}, "notes": ["Our DFT code projects the states on free atoms' orbitals, made orthogonal by Löwdin's method, and our own script averages over energy, so counts and shares are approximate.", "A shell's centre is the mean energy of the middle 80% of its filled states, over all its element's atoms, and its marks are the means around their 10% and 90% points. Its count includes its share of the bonds, so a formally empty shell has one too.", "Energies are from the Fermi level, and states are counted down to −12 eV, or −17 for Ta 5d. A shell may have gaps between its marks, so its centre is a mean and needn't be a level. Weight in a distant band can pull a mark far out, and the centre too.", "Densities of states are of both spins, and are converged to about 5%, except beside narrow peaks and in dips. Those at the Fermi level are averaged over about 0.1 eV, so beside a steep edge they take in its tail.", "The rest of the states lies in shells that aren't named, such as most elements' outer s, or in no orbital, as between the atoms. Most metals' empty p shells aren't projected on, so their neighbours' counts and shares take in part of that weight.", "These states are calculated without spin–orbit coupling, which would split Pt 5d and Ta 5d."], "values": {"filled_shells": {"Ta 5d": {"electrons_per_atom": 4.0, "centre_eV": -3.57, "lower_mark_eV": -6.3, "upper_mark_eV": -0.7}, "Pt 5d": {"electrons_per_atom": 9.0, "centre_eV": -4.02, "lower_mark_eV": -6.1, "upper_mark_eV": -1.6}, "Cu 3d": {"electrons_per_atom": 9.7, "centre_eV": -3.18, "lower_mark_eV": -4.8, "upper_mark_eV": -2.0}}, "states_at_the_fermi_level_per_eV_per_atom": 0.24, "mean_states_per_eV_per_atom_in_ranges_from_the_fermi_level": {"−1.5 to 0 eV": 0.56, "−0.3 to 0 eV": 0.28, "0 to 0.3 eV": 0.19, "0 to 1.5 eV": 0.48}, "shares_at_the_fermi_level_percent": {"Ta 5d": 36, "Pt 5d": 32, "Cu 3d": 8, "the rest": 24}, "states_at_the_fermi_level_per_eV_per_atom_of_its_element": {"Ta 5d": 0.42, "Pt 5d": 0.19, "Cu 3d": 0.048}}, "structure": {"cell": {"a": 8.591, "b": 3.79, "c": 6.048, "beta": 133.65}, "sites": [["Ta", "2a", 0, 0, 0], ["Pt", "4i", 0.4068, 0, 0.201], ["Cu", "4i", 0.1975, 0, 0.5898]], "relaxed_in": "r²SCAN", "starting_structure": "a calculated one from the Alexandria database"}, "ground_state": {"method": "r²SCAN", "program": "our DFT code", "energy_above_hull_meV_per_atom": 63, "magnetic_order": "none"}, "notes_on_the_results": {"notes": ["Within 1.5 eV of the Fermi level the density of states, per eV and atom and averaged over about 0.1 eV, is highest (0.97) at +1.45 eV. Within 1.5 eV of the Fermi level it is lowest (0.18) at +0.25 eV."]}, "run_times": {"this_property": ["Our DFT code, r²SCAN single point with density of states (5 atoms, 11×11×11 k-mesh, 20×20×20 k-mesh for the density of states): 37 s on 16 vCPUs (AMD EPYC)."]}}